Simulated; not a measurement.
{"formula": "YRhGe", "space_group": "Pnma", "property": "surface energy and work function", "of": {"face": "(1 0 1)", "termination": "Y2Ge, with Rh at 0.43 Å beneath it as cut"}, "method": {"name": "r²SCAN on a slab", "program": "dft", "known_error": "In our r²SCAN tests, work functions were 0.2 eV too low on average and up to 0.7 (37 faces of 16 crystals), and five elements' mean surface energies within 21% of measurement; compounds' are untested."}, "notes": ["The surface stress is rough: in our test on one face of a metal, it went from 0.8 to 1.9 N/m with the mesh and the thickness.", "The cut breaks 13.6 Y–Ge (3.01 to 3.03 Å), 13.6 Y–Rh (3.13 to 3.35 Å), 13.6 Y–Y (3.56 to 3.65 Å) and 4.5 Rh–Ge (2.65 Å) bonds per nm², for the two new faces together.", "The slab is bare and stoichiometric. A learned potential (PET-OMat) chose its cut and starting positions, from which r²SCAN relaxed it. A reconstruction may have been missed, and no other thickness was tried."], "structure": {"cell": {"a": 6.93, "b": 4.294, "c": 7.541}, "sites": [["Y", "4c", 0.0024, 0.25, 0.1957], ["Rh", "4c", 0.1545, 0.25, 0.5679], ["Ge", "4c", 0.2901, 0.25, 0.896]], "relaxed_in": "r²SCAN", "starting_structure": "a calculated one from the Materials Project", "slab": {"atoms": 36, "thickness_A": 15.3, "surface_cell": {"a": 4.29, "b": 10.24, "gamma": 90.0}}}, "values": {"surface_energy_J_per_m2": 1.2, "work_function_eV": 2.96, "tensile_surface_stress_averaged_over_directions_N_per_m": 0.9, "outer_atoms_move_out_from_slab_middle_A": {"Y": -0.06, "Ge": -0.04}}, "ground_state": {"method": "r²SCAN", "program": "dft", "energy_above_hull_meV_per_atom": 0, "magnetic_order": "none"}, "run_times": {"this_property": ["The learned potential PET-OMat, first guess at the structure, which DFT may not use (12 atoms): 11 s on 4 vCPUs (Intel Xeon).", "The learned potential PET-OMat, screening and relaxations of candidate slabs, 3 runs (at most 112 atoms): from 34 s (1 face) to 3.3 min (14 faces) on 16 vCPUs, summing to 5.2 min.", "r²SCAN relaxation in a fixed cell, 4 runs (cell with vacuum): from 28 s (24 atoms, 54 k-points, 6 steps) to 2.1 min (48 atoms, 27 k-points, 5 steps) on 16 vCPUs, summing to 5.3 min.", "r²SCAN single point, 8 runs: from 23 s (12 atoms, 936 k-points) to 81 s (48 atoms, 52 k-points, cell with vacuum) on 16 vCPUs (Intel Xeon), summing to 7.7 min.", "Together these used 4.9 vCPU-hours.", "These runs were for 4 cuts of its faces together."]}}